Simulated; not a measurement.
{"formula": "CsUS3", "space_group": "Pm-3m", "property": "effective masses", "method": {"name": "r²SCAN+rVV10 without spin–orbit coupling or phonons, as the bare bands' conductivity masses, averaged over each edge's carriers at 300 K", "program": "The DFT code and BoltzTraP2 26.3.1"}, "notes": ["The distance to the next band is the least at one k-point, among the states within 0.1 eV of the edge.", "Spin–orbit coupling splits a degenerate valence top, and in our tests on nine cubic crystals made the holes' density-of-states mass 1.8 times lighter.", "The moments are held in their order, which a real crystal may have lost at 300 K. Another order, even of nearly the same energy, can halve or double a heavy mass.", "In reality an actinide's 5f bands are much changed by spin–orbit coupling and by correlation, which are left out, so the figures for any edge that is made of them are only a rough guide.", "The remaining notes are on the crystal's structure and ground state.", "A partly filled 5f shell has several states in r²SCAN, and a calculation can end in one that is up to 0.1 eV per atom above the lowest, with another gap and another ranking of the magnetic orders.", "The ground state's moments on uranium are the spins alone, without the orbital moments that spin–orbit coupling brings. The real moments on uranium, and their order, may be quite different, or they may vanish.", "r²SCAN puts the filled 5f levels of uranium too high and the empty ones too low, so the real gap may be much wider than r²SCAN's.", "r²SCAN+rVV10 can choose the wrong magnetic order, or give one to a crystal that really has none."], "caution": "Some of these results are doubtful; see the notes after them.", "structure": {"cell": {"a": 5.22}, "sites": [["Cs", "1a", 0, 0, 0], ["U", "1b", 0.5, 0.5, 0.5], ["S", "3c", 0, 0.5, 0.5]], "relaxed_in": "r²SCAN+rVV10", "starting_structure": "a calculated one from the Alexandria database"}, "values": {"electron_mass_mₑ": 3.7, "electron_density_of_states_mass_mₑ": 6.6, "effective_density_of_conduction_states_at_300_K_per_cm3": 4.2e+20, "distance_to_the_next_conduction_band_of_its_spin_eV": 0.0, "hole_mass_mₑ": 0.62, "hole_density_of_states_mass_mₑ": 3.0, "effective_density_of_valence_states_at_300_K_per_cm3": 1.3e+20, "distance_to_the_next_valence_band_of_its_spin_eV": 0.0}, "ground_state": {"method": "r²SCAN+rVV10", "program": "dft", "energy_above_hull_meV_per_atom": 0, "magnetic_order": "antiferromagnetic"}, "notes_on_the_results": {"notes": ["Three bands of one spin meet at the conduction bottom, to within 5 meV.", "Three bands of one spin meet at the valence top, to within 5 meV.", "The magnetic cell is twice as large as the crystal's primitive cell. That folds the bands, so the next band can be the same one, brought from another wavevector."], "on_the_method": {"known_error": "We have no test on magnets or on bands as narrow as its electrons', whose masses depend strongly on the functional, and whose real carriers often hop as small polarons."}}, "run_times": {"this_property": ["r²SCAN+rVV10 single point with band energies, 6 runs (10 atoms, 5×5×5 k-mesh, spin-polarised): from 15 s (bands at 16 k-points) to 60 s (bands at 320 k-points) on 16 vCPUs (Intel Xeon), summing to 3.6 min.", "r²SCAN+rVV10 single point with band energies (10 atoms, 5×5×5 k-mesh, bands at 1 k-point, spin-polarised): 27 s on 4 vCPUs (Intel Xeon).", "BoltzTraP2, band interpolation and Boltzmann transport (10 atoms, 20 bands, 344 irreducible k-points): 12 s on 4 vCPUs (AMD EPYC).", "Together these used 60 vCPU-minutes."]}}